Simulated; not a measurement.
{"formula": "Cs2TlF6", "space_group": "Fm-3m", "property": "optical response and colour of a metal", "method": {"name": "r²SCAN", "program": "dft", "known_error": "In our tests on 21 metals, its reflectance near 633 nm missed the measured one by 4 percentage points in the median, but by 19 to 28 in copper, TiN and AuAl₂, and in an earlier test by 38 in VN."}, "notes": ["The spectrum is that of independent particles, without local fields or spin–orbit coupling. The free electrons' damping isn't calculated, but taken as 0.1 eV. The transitions between bands are smeared by 0.1 eV, and their lifetimes, which would smooth peaks and dips, are left out.", "A reflectance is a flat surface's at normal incidence, and the colour is that of its mirror reflection in daylight. They and ε are means over polarisations. The film is free-standing and has that mean ε, and the sunlight is AM1.5G. The sphere is far smaller than the wavelength, and a value for a range is a mean over photon energy. The dip is the lowest clear local minimum from 390 to 750 nm, and its place is only rough.", "These are the figures of the magnetic order that is given, and can change much with that order. The plasma energy and colour can be far off if the moments are false.", "The lowest plasmon is taken as the first energy at which ε₁ rises through zero with an ε₂ under 2, or under 5 if that zero is sharp. The strongest peak of energy loss can lie far higher.", "The remaining notes are on the crystal's structure and ground state.", "Without a U, r²SCAN can turn an insulating oxide or halide with moments into a metal.", "r²SCAN can give a metal moments that are too large, or that the real one lacks, and can choose the wrong order."], "caution": "The crystal's structure or ground state is in some doubt; see the notes after the results.", "values": {"unscreened_plasma_energy_of_free_electrons_eV": 0.63, "lowest_plasmon_eV": 0.47, "interband_onset_eV": null, "width_of_clear_window_above_plasmon_eV": 0.46, "reflectance_percent": {"450 nm": 3, "550 nm": 30, "633 nm": 13, "650 nm": 11}, "permittivity_at_633_nm": {"ε1": 4.5, "ε2": 0.04}, "dip_in_reflectance": {"wavelength_nm": 430, "reflectance_percent": 0}, "interband_ε2": {"0.5 eV": 0.0, "0.75 eV": 0.01, "1 eV": 2.3, "1.25 eV": 1.5, "1.5 eV": 0.22, "2 eV": 0.16, "3 eV": 0.0, "5 eV": 0.01}, "colour_CIELAB": {"L*": 61, "a*": -36, "b*": 4, "C*": 36}, "sunlight_absorbed_by_an_opaque_piece_percent": 85, "daylight_through_a_10_nm_film_percent": 66, "absorption_of_a_small_sphere_in_water_um2_per_um3": {"400 to 700 nm": 14, "700 to 1350 nm": 3.9}, "mean_interband_ε2_from_800_to_2500_nm": 1.0}, "structure": {"cell": {"a": 9.179}, "sites": [["Cs", "8c", 0.25, 0.25, 0.25], ["Tl", "4a", 0, 0, 0], ["F", "24e", 0.23, 0, 0]], "relaxed_in": "r²SCAN", "starting_structure": "a calculated one from the Alexandria database"}, "ground_state": {"method": "r²SCAN", "program": "dft", "energy_above_hull_meV_per_atom": 73, "magnetic_order": "ferromagnetic", "kind_of_order_is_decided_in_this_method": false}, "notes_on_the_results": {"notes": ["With the transitions between bands, the lowest plasmon lies at 0.47 eV, where the mean ε₁ rises through zero and ε₂, with the free electrons' part, is 0.38.", "Up to 8 eV, the mean ε₂ of the transitions between bands has local peaks of 3.2 at 1.1 eV, 7.1 at 2.3 eV and 1.8 at 6.6 eV. It is already over 1 at 0.3 eV, the lowest energy that is looked at, so no onset is given. But it falls under 1 higher up. Counting only energies below 5 eV, it stays there longest from 2.56 eV, and that stretch ends at 6.26 eV. It stays under 1 from the plasmon up to 0.92 eV, which is a clear window of 0.46 eV.", "Between 0.5 and 5 eV, a small sphere of it in water absorbs with its most prominent peak at 2.52 eV, where its cross-section for each volume is 96 μm² per μm³ and ε is −2.2 + 1.7i. The sphere's plasmon needs ε₁ near −3.5 and a small ε₂.", "The remaining notes are on the crystal's structure and ground state.", "The magnetic order is undecided, since the lowest states are too close to rank with confidence."]}, "run_times": {"this_property": ["r²SCAN single point with independent-particle optics (9 atoms, 8×8×8 k-mesh, 93 bands, k·p interpolation between the k-points, spin-polarised): 91 s on 4 vCPUs (Intel Xeon)."]}}